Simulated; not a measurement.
{"formula": "Ba8Ta7O24", "space_group": "P3m1", "property": "Bader charges", "method": {"name": "r²SCAN, with Bader's analysis of the density", "program": "our DFT code", "known_error": "In our tests on over 100 crystals, our DFT code's and VASP's mean charges of an element differed by 0.01 e in the median, and by about 0.3 e at most, in perchlorates, where our DFT code's match a calculation with all the electrons."}, "notes": ["Sites are numbered by element in the order of the structure's list, and are given only where an element's atoms differ by 0.05 e or more.", "A Bader charge is not an oxidation state: in a salt it's usually smaller, and in an alloy it also counts how the atoms share the space.", "Our own script averages the atoms' charges, and gives any maximum of the density on a bond between two like atoms of a non-metal or metalloid to those atoms.", "Electrons between the atoms, as in an electride, count as an atom's unless the density has a maximum there.", "The values leave out spin–orbit coupling."], "structure": {"cell": {"a": 5.851, "c": 19.003}, "sites": [["Ba", "1a", 0, 0, 0], ["Ba", "1a", 0, 0, 0.2207], ["Ba", "1a", 0, 0, 0.6012], ["Ba", "1b", "1/3", "2/3", 0.0951], ["Ba", "1b", "1/3", "2/3", 0.4864], ["Ba", "1b", "1/3", "2/3", 0.717], ["Ba", "1c", "2/3", "1/3", 0.3503], ["Ba", "1c", "2/3", "1/3", 0.8647], ["Ta", "1a", 0, 0, 0.4133], ["Ta", "1a", 0, 0, 0.7899], ["Ta", "1b", "1/3", "2/3", 0.2904], ["Ta", "1b", "1/3", "2/3", 0.9154], ["Ta", "1c", "2/3", "1/3", 0.1584], ["Ta", "1c", "2/3", "1/3", 0.5327], ["Ta", "1c", "2/3", "1/3", 0.6669], ["O", "3d", 0.1649, 0.8351, 0.8412], ["O", "3d", 0.1679, 0.8321, 0.3542], ["O", "3d", 0.4895, 0.5105, 0.9658], ["O", "3d", 0.4975, 0.5025, 0.2341], ["O", "3d", 0.5053, 0.4947, 0.6002], ["O", "3d", 0.8294, 0.1706, 0.1134], ["O", "3d", 0.8363, 0.1637, 0.4742], ["O", "3d", 0.8375, 0.1625, 0.7228]], "relaxed_in": "r²SCAN", "starting_structure": "a calculated one from the Materials Project"}, "values": {"mean_charges_e": {"Ba": 1.6, "Ta": 2.76, "O": -1.34}, "charges_of_unlike_sites_e": {"Ba1": 1.65, "Ba2": 1.59, "Ba3": 1.57, "Ba4": 1.61, "Ba5": 1.58, "Ba6": 1.6, "Ba7": 1.57, "Ba8": 1.6, "Ta1": 2.75, "Ta2": 2.96, "Ta3": 2.87, "Ta4": 2.86, "Ta5": 2.88, "Ta6": 2.41, "Ta7": 2.56, "O1": -1.34, "O2": -1.37, "O3": -1.26, "O4": -1.36, "O5": -1.35, "O6": -1.27, "O7": -1.37, "O8": -1.37}, "mean_basin_volumes_Å3": {"Ba": 22.0, "Ta": 9.6, "O": 13.4}}, "ground_state": {"method": "r²SCAN", "program": "our DFT code", "energy_above_hull_meV_per_atom": 46, "magnetic_order": "none"}, "notes_on_the_results": {"notes": ["The remaining notes are on the crystal's structure and ground state.", "The ground state's Fermi level lies about 1.2 eV above a gap of about 2.2 eV, with 3 electrons between them for every 39 atoms."]}, "run_times": {"this_property": ["Our DFT code, r²SCAN single point with Bader charges (39 atoms, 225 k-points): 85 s on 16 vCPUs (AMD EPYC)."]}}